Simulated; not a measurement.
{"formula": "C16H11ClN2O4", "space_group": "P-1", "property": "relaxed structure and formation energy", "method": {"name": "r²SCAN+rVV10", "program": "dft", "known_error": "On molecular and organic crystals with hydrogen in our tests, none with a Hubbard U, it put 14 formation energies 0.1 eV per atom below their measured enthalpies, and made volumes 5% too small, on average. Its competing phases and elements may have used any of our builds. Put on one zero, their energies agreed within 0.13 meV per atom in nine of ten, but about one magnetic run in fifty ended in another state."}, "notes": ["The hull is built from a list of measured and predicted phases of these elements, in the same method. Most of those were relaxed by a learned potential and then loosely by DFT, which in a few left the potential's cell as it was.", "The formation energy leaves out zero-point energy, which matters with so much hydrogen.", "The cohesive energy is relative to free atoms, and not to free molecules.", "An organic compound can lie far above the hull and still keep, since its bonds change only over high barriers.", "The groups are judged by their atoms' distances, and leave out bonds to metals.", "A label such as C1 counts that element's sites, in the structure's order.", "The formation energy is relative to graphite, H₂ molecules, O₂ molecules, N₂ molecules and Cl₂ molecules.", "Our list of phases has no other structure of this formula, so none was compared.", "In a crystal of molecules, the gap in r²SCAN+rVV10 was typically 35 to 45% narrower than by G₀W₀ in our tests."], "values": {"formation_energy_eV_per_atom": -0.155, "energy_above_hull_meV_per_atom": 347, "cohesive_energy_eV_per_atom": 5.19, "band_gap_eV": 2.34, "gap_is_direct": false, "least_direct_gap_eV": 2.36, "density_g_per_cm3": 1.64, "volume_Å3_per_atom": 9.86, "magnetic_order": "none", "covalent_groups_of_non_metals_per_formula_unit": {"C9H7N": 1, "C7H4ClNO4": 1}, "dimensions_of_bonding": 0, "is_polar": false, "nearest_neighbours_Å": {"H–O": 1.04, "C–H": 1.08, "C–O": 1.22, "O–N": 1.23, "C–N": 1.32, "C–C": 1.37, "C–Cl": 1.72}, "neighbours": {"C1, C2, C4, C7, C8, C9, C11, C15 and C16": "1 H at 1.08 to 1.09 Å and 2 C at 1.37 to 1.41 Å (C–C–C 118 to 121°)", "C3 and C12": "3 C at 1.39 to 1.50 Å", "C5": "1 H at 1.08 Å, 1 N at 1.32 Å and 1 C at 1.41 Å (N–C–C 124°)", "C6 and C13": "1 N at 1.36 to 1.45 Å and 2 C at 1.38 to 1.42 Å", "C10": "2 O at 1.22 and 1.32 Å (125° apart) and 1 C at 1.50 Å", "C14": "2 C at 1.40 Å (121° apart) and 1 Cl at 1.72 Å", "H1, H2, H3, H4, H5, H6, H8, H9, H10 and H11": "1 C at 1.08 to 1.09 Å", "H7": "1 O at 1.04 Å, facing 1 N at 1.57 Å (O–H···N 165°)", "O1": "1 C at 1.22 Å", "O2 and O4": "1 N at 1.23 Å", "O3": "1 H at 1.04 Å and 1 C at 1.32 Å", "N1": "2 C at 1.32 and 1.36 Å (119° apart)", "N2": "2 O at 1.23 Å (123° apart) and 1 C at 1.45 Å", "Cl": "1 C at 1.72 Å"}, "lowest_mixture_of_other_formulas": [{"formula": "C", "share_of_atoms": 0.441}, {"formula": "NH4HCO3", "space_group": "Pccn", "share_of_atoms": 0.294, "formation_energy_eV_per_atom": -0.965, "structure_is_from": "the Materials Project"}, {"formula": "NH4Cl", "space_group": "P-43m", "share_of_atoms": 0.176, "formation_energy_eV_per_atom": -0.706, "structure_is_from": "the Materials Project"}, {"formula": "H2O", "space_group": "R-3", "share_of_atoms": 0.088, "formation_energy_eV_per_atom": -1.067, "structure_is_from": "the Materials Project"}], "energy_above_that_mixture_meV_per_atom": 347}, "structure": {"cell": {"a": 6.742, "b": 7.374, "c": 14.15, "alpha": 75.34, "beta": 88.69, "gamma": 80.3}, "sites": [["C", "2i", 0.0975, 0.0835, 0.2226], ["C", "2i", 0.0981, 0.0983, 0.3172], ["C", "2i", 0.1503, 0.9031, 0.2033], ["C", "2i", 0.1543, 0.8772, 0.1079], ["C", "2i", 0.1514, 0.9318, 0.3924], ["C", "2i", 0.2011, 0.7418, 0.2838], ["C", "2i", 0.204, 0.6985, 0.0925], ["C", "2i", 0.2526, 0.5393, 0.1728], ["C", "2i", 0.2525, 0.5595, 0.2668], ["C", "2i", 0.2669, 0.3462, 0.5616], ["C", "2i", 0.281, 0.345, 0.7369], ["C", "2i", 0.3033, 0.24, 0.6669], ["C", "2i", 0.3087, 0.2538, 0.8352], ["C", "2i", 0.3565, 0.0416, 0.6997], ["C", "2i", 0.361, 0.0575, 0.8676], ["C", "2i", 0.3845, 0.9522, 0.7991], ["H", "2i", 0.0556, 0.2075, 0.1621], ["H", "2i", 0.0592, 0.233, 0.3361], ["H", "2i", 0.1189, 1.0026, 0.0477], ["H", "2i", 0.1545, 0.9405, 0.4677], ["H", "2i", 0.2071, 0.6774, 0.0192], ["H", "2i", 0.2437, 0.4982, 0.7139], ["H", "2i", 0.2504, 0.6018, 0.475], ["H", "2i", 0.2911, 0.3998, 0.1591], ["H", "2i", 0.2907, 0.4387, 0.3293], ["H", "2i", 0.3843, -0.0113, 0.9445], ["H", "2i", 0.4234, 0.799, 0.8218], ["O", "2i", 0.2241, 0.2732, 0.4983], ["O", "2i", 0.2373, 0.5406, 0.8762], ["O", "2i", 0.2832, 0.5264, 0.5474], ["O", "2i", 0.3108, 0.2847, 0.9932], ["N", "2i", 0.2009, 0.7609, 0.3771], ["N", "2i", 0.2839, 0.3673, 0.9062], ["Cl", "2i", 0.4, 0.8957, 0.6217]], "relaxed_in": "r²SCAN+rVV10", "before_relaxation": {"source": "a measured one from the Crystallography Open Database", "space_group": "P-1", "cell": {"a": 6.925, "b": 7.475, "c": 14.31, "alpha": 75.86, "beta": 89.21, "gamma": 79.84}, "sites": [["C", "2i", 0.0991, 0.0782, 0.2268], ["C", "2i", 0.1009, 0.0919, 0.3202], ["C", "2i", 0.1507, 0.9001, 0.2067], ["C", "2i", 0.1533, 0.8747, 0.1119], ["C", "2i", 0.1543, 0.927, 0.394], ["C", "2i", 0.2019, 0.7412, 0.2854], ["C", "2i", 0.2028, 0.6991, 0.0961], ["C", "2i", 0.2525, 0.5417, 0.1749], ["C", "2i", 0.253, 0.561, 0.2678], ["C", "2i", 0.2675, 0.3435, 0.5634], ["C", "2i", 0.2801, 0.3454, 0.7374], ["C", "2i", 0.3028, 0.2402, 0.6683], ["C", "2i", 0.3075, 0.2557, 0.8344], ["C", "2i", 0.3556, 0.0448, 0.7009], ["C", "2i", 0.3591, 0.0625, 0.8669], ["C", "2i", 0.3832, 0.9574, 0.7992], ["H", "2i", 0.0635, 0.1873, 0.1758], ["H", "2i", 0.0669, 0.2104, 0.3351], ["H", "2i", 0.1203, 0.9804, 0.0587], ["H", "2i", 0.1552, 0.9382, 0.4587], ["H", "2i", 0.2039, 0.6833, 0.0322], ["H", "2i", 0.2458, 0.4782, 0.7179], ["H", "2i", 0.257, 0.581, 0.4912], ["H", "2i", 0.286, 0.4203, 0.1633], ["H", "2i", 0.2876, 0.4538, 0.32], ["H", "2i", 0.3774, 0.0043, 0.9338], ["H", "2i", 0.4187, 0.8248, 0.8195], ["O", "2i", 0.228, 0.2716, 0.5011], ["O", "2i", 0.237, 0.5396, 0.876], ["O", "2i", 0.282, 0.5208, 0.5496], ["O", "2i", 0.3094, 0.2875, 0.991], ["N", "2i", 0.2028, 0.7582, 0.3786], ["N", "2i", 0.2827, 0.3689, 0.9054], ["Cl", "2i", 0.3985, 0.8991, 0.6235]]}}, "measured": ["Measured at 185 K: a = 6.925 Å, b = 7.475 Å, c = 14.310 Å, α = 75.86°, β = 89.21° and γ = 79.84° (Gotoh and Ishida, Acta Crystallographica C, 2009; COD 2017343). The relaxed volume is 5.1% smaller. In the measured cell, the relaxed fractional coordinates put every atom but H within 0.07 Å of its measured place, and every H within 0.25 Å. A measured place of H is often rough, above all where it was found with X-rays, which hardly see H and put it too near the atom that it is bonded to."], "notes_on_the_results": {"notes": ["DFT reaches this structure both by itself and after a learned potential has taken the relaxation's first steps. No distortion of lower symmetry was looked for, except any that an order of spins or orbitals brings, so the crystal may be unstable against one.", "Its volume ends 5% smaller than in the measured structure from which it began. The calculation leaves out thermal and zero-point expansion.", "The strongest bonds, judged by their lengths, form separate C₉H₇N and C₇H₄O₄NCl groups, and the shortest contact between those is H–N at 1.57 Å. Between atoms other than H it is O–N at 2.59 Å.", "No moments survive from a start with parallel spins.", "The band gap is indirect, from the zone-boundary point k = (0.5, 0, 0) to a point near k = (0.07, 0.28, 0.06). The least direct gap lies at a point near k = (0.1, 0.01, 0.23). Here k is in the reciprocal axes of the conventional cell."]}, "run_times": {"relaxation_and_ground_state": ["The learned potential PET-MAD, first guess at the structure, which DFT may not use (68 atoms): 44 s on 4 vCPUs (Intel Xeon).", "r²SCAN+rVV10 single point, 2 runs (68 atoms, 18 k-points, spin-polarised): 24 s each on 16 vCPUs (Intel Xeon).", "r²SCAN+rVV10 relaxation, 4 runs (68 atoms): from 9 s (18 k-points, 2 steps) to 68 s (72 k-points, 2 steps) on 16 vCPUs, summing to 3.0 min.", "r²SCAN+rVV10 single point with band energies, 3 runs (68 atoms, 18 k-points): from 8 s (bands at 15 k-points) to 56 s (bands at 60 k-points) on 16 vCPUs, summing to 1.9 min.", "Together these used 95 vCPU-minutes."]}}